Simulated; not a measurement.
{"formula": "Cu3Sn", "space_group": "Fm-3m", "property": "pair of antisites", "of": {"defect": "Cu and Sn on each other's sites", "charge": 0}, "method": {"name": "r²SCAN supercell, relaxed in a fixed cell", "program": "dft", "known_error": "It wasn't checked against measurement; in seven tests a larger cell changed it by up to 0.34 eV, and may change it by more where the two atoms aren't neighbours or leave their sites."}, "notes": ["An element's sites are numbered in the order in which the structure lists them.", "The values leave out spin–orbit coupling.", "The remaining notes are on the crystal's structure and ground state.", "r²SCAN puts grey tin, the reference for Sn, about 0.1 eV per atom too far below white tin, the metal (against the real difference in Mehl et al., arXiv:2010.07168). So a metal's formation energy can be about 0.1 eV too high for each Sn atom, as our fit to measured intermetallics also finds, with a wide scatter. That changes its energy above the hull only where elemental Sn is a competing phase."], "caution": "The crystal's structure or ground state is in some doubt; see the notes after the results.", "structure": {"cell": {"a": 6.082}, "sites": [["Cu", "4a", 0, 0, 0], ["Cu", "8c", 0.25, 0.25, 0.25], ["Sn", "4b", 0.5, 0.5, 0.5]], "relaxed_in": "r²SCAN", "starting_structure": "a calculated one from the Materials Project"}, "values": {"energy_to_exchange_two_nearby_atoms_eV": null}, "ground_state": {"method": "r²SCAN", "program": "dft", "energy_above_hull_meV_per_atom": 89, "magnetic_order": "none"}, "notes_on_the_results": {"notes": ["Its energy isn't settled. Of the 24 atoms over 5.0 Å away, it moves 3 by more than the 0.5 Å that is allowed. The largest such move is Cu's 0.54 Å, so the supercell may be too small for it, or the crystal unstable. The crystal itself has a lower form, into which the defect lets it relax. With both atoms back on their own sites, the supercell of 64 atoms relaxes to 14 meV per atom under the crystal, or 0.91 eV in all. There Cu has moved furthest, by 0.97 Å, and to within 0.1 Å the space group is R3m. In a supercell of 64 atoms that repeats every 10.5 Å, the calculation gave 0.95 eV for the exchange of Cu2–Sn (2.63 Å). The swap is set against the supercell relaxed without it, which lies 0.91 eV under the undistorted crystal. A lone swap's energy in this crystal may be very different, so nothing here counts as a value. A learned potential (PET-OMat) finds the crystal itself ready to distort, as DFT does, so DFT started from the undistorted crystal. Other minima weren't looked for, and one may be lower.", "The remaining notes are on the crystal's structure and ground state.", "Another structure of this formula, one from the Materials Project in space group P6_3/mmc, lies 62 meV per atom below the crystal."]}, "run_times": {"this_property": ["The learned potential PET-OMat, relaxations of a supercell with an antisite pair (64 atoms, 2 defect positions): 26 s on 16 vCPUs (AMD EPYC).", "r²SCAN relaxation in a fixed cell, 3 runs (64 atoms, 3×3×3 k-mesh): from 1.8 min (7 steps) to 3.4 min (11 steps) on 16 vCPUs (AMD EPYC), summing to 7.5 min.", "r²SCAN single point, 6 runs (64 atoms): from 88 s (3×3×3 k-mesh, spin-polarised) to 3.7 min (6×6×6 k-mesh) on 16 vCPUs (AMD EPYC), summing to 14 min.", "r²SCAN single point, 2 runs (4 atoms): 5 s (432 k-points) and 7 s (3,456 k-points) on 4 vCPUs (AMD EPYC).", "Together these used 5.8 vCPU-hours.", "Its runs, timed or not, include those on the perfect crystal."]}}